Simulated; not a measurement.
{"formula": "Zr2CoCu", "space_group": "P4/mmm", "property": "magnetic ground state among collinear orders", "method": {"name": "r²SCAN", "program": "dft", "known_error": "On metals of V to Ni other than oxides and halides in our tests, it told rightly whether a magnet has a net moment or is an antiferromagnet in 82 of 96, made strong magnets' net moments 14% too large on average, and gave moments to 13 of 22 that have no magnetic order. Its competing phases and elements may have used any of our builds. Put on one zero, their energies agreed within 0.13 meV per atom in nine of ten, but about one magnetic run in fifty ended in another state."}, "notes": ["The moments are spins alone, and a site's is that within a sphere whose radius is about 0.4 of its atom's shortest bond.", "The polarisation is averaged over about 0.1 eV.", "Moments that are too large can reverse the polarisation's sign, as they do in iron.", "r²SCAN puts the magnetic metals Cr, Fe and Co too low in energy beside many of their compounds, so one that has been made can seem unstable, most of all where that element is among its competing phases.", "In our tests r²SCAN made most magnetic metals' net moments too large, a few by over half. A weak moment can be several times too large, and even a large one may not be real."], "caution": "Some of these results are doubtful; see the notes after them.", "structure": {"cell": {"a": 3.231, "c": 6.504}, "sites": [["Zr", "2g", 0, 0, 0.2454], ["Co", "1c", 0.5, 0.5, 0], ["Cu", "1d", 0.5, 0.5, 0.5]], "relaxed_in": "r²SCAN", "starting_structure": "a calculated one from the Alexandria database"}, "values": {"magnetic_order": "ferrimagnetic", "kind_of_order_is_decided_in_this_method": true, "net_moment_μB_per_formula_unit": 0.38, "magnetisation_T": 0.065, "site_moments_μB": {"Zr": -0.28, "Co": 1.58, "Cu": -0.09}, "spin_polarisation_at_fermi_level_percent": 7, "list_of_orders": [{"order": "parallel spins on Co", "energy_meV_per_magnetic_atom": 0}, {"order": "spins opposed in none of the Co–Co pairs at 3.23 Å, none at 4.57 Å and half at 6.51 Å", "energy_meV_per_magnetic_atom": 16.2}, {"order": "spins opposed in none of the Co–Co pairs at 3.23 Å, none at 4.57 Å and all at 6.51 Å", "energy_meV_per_magnetic_atom": 17.9}, {"order": "spins opposed in half of the Co–Co pairs at 3.23 Å, all at 4.57 Å and all at 6.51 Å", "energy_meV_per_magnetic_atom": 42}, {"order": "spins opposed in all of the Co–Co pairs at 3.23 Å, none at 4.57 Å and none at 6.51 Å", "energy_meV_per_magnetic_atom": 67}]}, "ground_state": {"method": "r²SCAN", "program": "dft", "energy_above_hull_meV_per_atom": 39}, "notes_on_the_results": {"notes": ["By their coarse meshes of k-points, the list's energies can be several meV off.", "The sites' moments are largely cancelled by an opposed spin that is spread over the other atoms and between them.", "This is the lowest state found from ten collinear starts. The list's distances and energies, per Co, are from rougher runs with fewer k-points, on the structure relaxed from parallel spins. With the two compared states relaxed and with the full k-points, the best other state whose large spins aren't parallel (spins opposed in none of the pairs at 3.23 Å, none at 4.57 Å and all at 6.51 Å) lies 4.3 meV per Co higher. The list leaves out further states, from +58 up."]}}